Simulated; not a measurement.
{"formula": "Na2PdO2", "space_group": "Immm", "property": "point defect", "of": {"defect": "Mg on Na's site"}, "method": {"name": "DD-RSH-CAM supercell at one k-point, with the atoms held where r²SCAN left them after a search in PBEsol, and corrected for its size", "program": "VASP 6.6.1, with our DFT code for the band gap and the permittivities, and pydefect 0.10.1 for the correction", "known_error": "Seventeen donors' levels were 0.19 eV from measured ones on average, but the six deeper than 0.1 eV were 0.4 off and the worst 1.7."}, "notes": ["Charges from +1 to −1 were calculated, in a supercell of 60 atoms whose images lie 9.5 Å apart. There, at one mean-value k-point, away from Γ, VASP relaxed ten defect structures with PBEsol, and then, with r²SCAN, the best at each charge that the defect held. A relaxation stops, often at its first step in the second functional, once it is predicted to gain under 4 meV more in the first or 8 meV in the second, and that gain is counted. One that runs out of steps may have up to 50 meV left. The size correction (after Kumagai and Oba) uses a static permittivity of 5.4 to 10.6 by axis.", "VASP then ran DD-RSH-CAM on three of the defect's structures and on the perfect cell, with the atoms held. Those are the states that were stable in r²SCAN or might become so, and the hybrid hasn't tested any other charge. The valence-band top is the perfect cell's highest level, moved by r²SCAN's step from its k-point to the true top, and the gap of 4.9 eV is DD-RSH-CAM's by our DFT code. DD-RSH-CAM's share of exact exchange falls from 100% at short range to 24% at long range, which is the inverse of the crystal's electronic permittivity, and is half way between at 0.4 Å. Where a band edge is made of d levels whose shell isn't full, DD-RSH-CAM's gap can be far too wide: by 1 to 3 eV in the monoxides from MnO to NiO (Liu et al., 2020, J. Phys.: Condens. Matter 32, 015502). In our tests it is 0.7 eV too wide in TiO₂, whose shell is empty, and in LiCoO₂, whose cobalt has no moment, it is 6.5 eV where HSE06 gives 4.2.", "Only the nearest neighbours are listed, so longer bonds may be left out.", "The remaining notes are on the crystal's structure and ground state.", "In our tests on compounds of Rh, Ir, Pd, Pt or Au with oxygen or a halogen, the gap in r²SCAN was typically 30 to 50% narrower than HSE06's, which may itself be too wide."], "caution": "Some of these results are doubtful; see the notes after them.", "values": {"host_band_gap_eV": 4.86, "stable_charges": [1, 0], "further_charges_may_be_stable": true, "transition_levels": [{"charges": "+1/0", "above_valence_band_eV": 3.27, "below_conduction_band_eV": 1.59}]}, "structure": {"cell": {"a": 3.071, "b": 4.549, "c": 9.63}, "sites": [["Na", "4i", 0, 0, 0.3201], ["Pd", "2a", 0, 0, 0], ["O", "4j", 0.5, 0, 0.14]], "relaxed_in": "r²SCAN", "starting_structure": "a calculated one, made by putting other elements into a structure from the Materials Project or the Crystallography Open Database and relaxing it with the learned potential PET-OMat"}, "ground_state": {"method": "r²SCAN", "program": "our DFT code", "energy_above_hull_meV_per_atom": 0, "magnetic_order": "none"}, "notes_on_the_results": {"notes": ["As the Fermi level rises through the gap, the defect's charge goes from +1 to 0. (+1/0) lies 3.27 eV above the valence-band top and 1.59 eV below the conduction-band bottom. No negative state was found to be stable in the gap (but no starting structure put a second electron into the first one's distortion).", "Counting from the valence-band top, the study from r²SCAN's energies, in HSE06's gap of 3.1 eV, has (+1/0) at 2.00 eV. That puts (+1/0) 1.11 eV below HSE06's conduction-band bottom. That study's energy at a charge of 0 isn't plain r²SCAN's, whose self-interaction tends to spread a carrier. The trapped electron's energy is taken from its orbital, as calculated in the same structure without that carrier.", "At a charge of +1, it has 4 O at 2.02 Å, where Na had 4 O at 2.31 Å, and lies 0.3 Å off the site. At a charge of 0, with one unpaired electron and 72% of the atoms' spin on one Pd, it has 4 O at 2.00 to 2.04 Å, where Na had 4 O at 2.31 Å, and lies 0.4 Å off the site.", "With self-interaction taken out, the study in r²SCAN traps an electron 1.11 eV from the conduction-band bottom, at a charge of 0. Methods can differ by half an eV or more on such a carrier, even on one structure.", "At a charge of −1 the extra electrons spread widely from each of the search's usual starting structures that settled in PBEsol, whose conduction band lies too low. So four distorted starting structures were relaxed again at a k-point where that band lies 0.31 eV higher. None gave a settled structure with those electrons localised in the gap. A DX centre isn't ruled out."]}, "run_times": {"this_property": ["Our DFT code, r²SCAN DFPT permittivity and Born charges with their ground state (5 atoms, 240 k-points, further k-points of its own for the field's response): 21 s on 4 vCPUs (Intel Xeon).", "Our DFT code, RPA@r²SCAN dielectric matrix at one q-point with its ground state (5 atoms, 9 k-points, 604 empty bands, 150 eV screening cutoff): 6 s on 4 vCPUs (Intel Xeon).", "Our DFT code, DD-RSH-CAM single point (5 atoms, 135 k-points): 11 s on 16 vCPUs (AMD EPYC).", "Our DFT code, DD-RSH-CAM's screened stand-in single point with band energies (5 atoms, 135 k-points, bands at 7 k-points): 81 s on 16 vCPUs (Intel Xeon).", "Our DFT code, r²SCAN single point (5 atoms, 135 k-points): 7 s on 4 vCPUs (Intel Xeon).", "Our DFT code, HSE06 single point with band energies (5 atoms, 135 k-points, bands at 7 k-points): 34 s on 16 vCPUs (Intel Xeon).", "Our DFT code, r²SCAN single point with band energies (5 atoms, 384 k-points, bands at 4 k-points): 8 s on 4 vCPUs (Intel Xeon).", "Our DFT code, r²SCAN DFPT Γ-point phonons, permittivity and Born charges with their ground state (5 atoms, 240 k-points, further k-points of its own for the field's response): 12 s on 16 vCPUs (Intel Xeon).", "pydefect, finite-size charge corrections, 16 runs: 2 to 3 s each on 4 vCPUs, summing to 39 s.", "Its runs, timed or not, include those on the perfect crystal, and the semilocal search for the defect's structures."]}}